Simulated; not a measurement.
{"material": "Im-3m Ir₃Ge₇(100) on I4₁/amd Mo₂N(001)", "family": "joints between two conductors", "design": {"substrate": "Mo2N", "film": "Ir3Ge7", "fit": 1}, "method": "One abrupt interface between two stoichiometric slabs in vacuum, at 0 K, with the film strained to the substrate. Indices are on the axes of each space group's standard setting. Each crystal was relaxed beforehand in r²SCAN+rVV10 in VASP. The learned potential PET-MAD ranked its faces and endings, and with D3 chose the arrangement, and but for magnetic metals and some other magnets set the film's thinning and inner displacements and each slab's far face, which DFT holds as they are. r²SCAN+rVV10 in our DFT code (PAW, 480 eV, dipole correction) relaxed up to 6 Å on each side of the interface, and the same atoms of each slab alone, for up to three pairs of endings. The values are those of the pair with the highest work of separation less the cost of its two cuts, which is the potential's less what the bare slabs gain in DFT. That pair's bare film is then compared, by its shape, with a table, made once beforehand, of the substrates that this library's calculations relaxed for the same cut of its face. Here the most like of them lies clearly above the lowest in a cell that tiles this one, of those with no more paired anions. So the film is also started from that lowest slab, strained to fit, and relaxed and run in the same way as the search's. It ends 0.18 J/m² lower, so the work of separation, the film's bare levels and the contact potential are that film's.", "check_against_measurements": {"summary": "The works were compared with published values for 30 pairs. The 6 pairs of solid elements, whose values rest on estimated surface energies, were 0.27 J/m² off (root mean square), but the 24 of a metal on a carbide, nitride or boride, mostly measured as liquid drops and then raised by 28% (the median by which the solid metals' calculated surface energies exceed their liquids' measured surface tensions), were 1.3 J/m² too high on average, and their differences hardly beat predicting none (1.15 against 1.26 J/m²). The work functions of 41 faces, nearly all of elements, were 0.31 eV off, and 0.11 eV too low on average. Works between other compounds, and the distance, are unchecked. About a fifth of the library was added after this comparison: most of its magnets, ordered alloys and semimetals, every crystal of over 24 atoms, and those with Pr, Nd or a noble gas.", "properties": {"work of separation": {"bar": "missed, with an error in a change of 1.18 J/m², against a bar of 0.45 and 1.44 for predicting no change", "least_change_taken_as_resolved": "1.45 J/m²"}, "contact potential": {"bar": "missed, with an error in a change of 0.41 eV, against a bar of 0.30 and 0.82 for predicting no change", "least_change_taken_as_resolved": "0.45 eV"}}}, "warnings": ["Nothing tests how far the two crystals would react in time, or whether this interface could be grown. Other faces, endings or oxygen contents can give very different values."], "caution": "Some of these results are doubtful; see the notes after them.", "substrate": {"formula": "Mo2N", "space_group": "I4_1/amd", "lattice_lengths_A": [4.255, 4.255, 7.913], "face": "(001)", "cells_in_the_ending": 1, "outer_planes_before_relaxing": "Mo₂N, Mo₂N at 2.1 Å", "on_the_relaxed_bare_face": "each element's outermost atom lies at a depth of 0.0 Å for N and 0.3 Å for Mo", "bare_work_function_eV": 3.76}, "film": {"formula": "Ir3Ge7", "space_group": "Im-3m", "lattice_lengths_A": [8.674, 8.674, 8.674], "face": "(100)", "cells_in_the_ending": 1, "outer_planes_before_relaxing": "Ge₂, IrGe₄ at 0.7 Å, Ir₄Ge₄ at 2.2 Å", "on_the_relaxed_bare_face": "each element's outermost atom lies at a depth of 0.0 Å for Ge and 1.1 Å for Ir", "note": "The lattice lengths are the unstrained crystal's, and the bare levels the strained film's.", "bare_work_function_eV": 4.41}, "fit": "1 cell of Ir₃Ge₇(100) on 4 of Mo₂N(001), with [010] along [100], in 72.4 Å² and 132 atoms; the film is strained by −1.9% and −1.9% in the plane and +1.8% along its normal", "values": {"work_of_separation_J_per_m2": 2.57, "shortest_distance_across_A": 2.6, "contact_potential_eV": 0.65}, "standard_errors": {"work_of_separation_J_per_m2": 0.11, "shortest_distance_across_A": 0.28, "contact_potential_eV": 0.17}, "definitions": {"work_of_separation_J_per_m2": "The energy to part the interface into two relaxed slabs, with the film still strained.", "shortest_distance_across_A": "The shortest distance between an atom of the substrate and one of the film.", "contact_potential_eV": "The film's work function less the substrate's, on the bare faces that join.", "standard_errors": "Rough allowances for tied endings or joined cells, a field in a slab, charge in r²SCAN's bands or a semimetal's gap on the k-mesh. They aren't statistical, and leave out the method's own error."}, "search": ["the learned potential PET-MAD, with D3's dispersion, relaxed 32 placings of 3 pairs of endings, and has a work of separation of 2.77 J/m² for this one, against its own bare slabs", "Mo₂N ends, before relaxing and in one cell of its face, in Mo₂N, Mo₂N at 2.1 Å", "Ir₃Ge₇ ends, before relaxing and in one cell of its face, in Ge₂, IrGe₄ at 0.7 Å, Ir₄Ge₄ at 2.2 Å"], "other_endings": ["with Ir₃Ge₇ ending in IrGe₄, Ir₄Ge₄ at 1.5 Å, IrGe₄ at 2.9 Å, the search's own cells rank 0.20 J/m² behind in the same DFT, and that pair was taken no further", "with Ir₃Ge₇ ending in Ge, IrGe₄ at 0.7 Å, Ir₄Ge₄ at 2.2 Å (the cut goes through a plane of Ge₂, and leaves it partly filled, with Ge), the search's own cells rank 0.23 J/m² behind in the same DFT, and that pair was taken no further", "another pair of endings ties with the first, in this ranking or in the potential's alone, so its values could have come first"], "bonding": "shortest distance across 2.60 Å (Ge–Mo, the film's atom first); contacts within 1.17 times their covalent radii and 0.7 Å of both atoms' shortest: Ge–Mo 19.3 per nm² at 2.60–2.95 Å, Ir–Mo 2.8 per nm² at 2.72–2.80 Å", "structure": {"cell_A": [[8.51, 0.0, 0.0], [0.0, 8.51, 0.0], [0.0, 0.0, 38.4]], "symbols": "Mo N Mo Mo N Mo Mo N Mo Mo N Mo Mo N Mo Mo N Mo Mo N Mo Mo N Mo Mo N Mo Mo N Mo Mo N Mo Mo N Mo Mo N Mo Mo N Mo Mo N Mo Mo N Mo Mo N Mo Mo N Mo Mo N Mo Mo N Mo Mo N Mo Mo N Mo Mo N Mo Mo N Mo Ge Ge Ge Ge Ir Ir Ir Ir Ir Ge Ge Ge Ge Ir Ge Ge Ge Ge Ge Ge Ge Ge Ge Ge Ir Ir Ir Ir Ir Ge Ge Ge Ge Ir Ge Ge Ge Ge Ge Ge Ge Ge Ge Ge Ir Ir Ir Ir Ir Ge Ge Ge Ge Ir Ge Ge Ge Ge Ge Ge", "substrate_atoms": 72, "positions_from_the_learned_potential_A": [[2.1, 2.26, 7.4], [8.48, 2.05, 7.1], [4.24, 4.22, 7.44], [2.1, 0.01, 9.15], [2.09, 2.11, 9.39], [4.23, 2.08, 9.27], [8.48, 0.02, 11.2], [2.08, 0.0, 11.28], [2.14, 2.13, 11.46], [8.46, 2.13, 13.09], [0.05, 0.0, 13.29], [2.18, 4.27, 13.35], [2.17, 2.08, 15.31], [0.04, 2.1, 15.17], [4.33, 4.26, 15.4], [2.29, 8.37, 17.29], [2.16, 2.1, 17.41], [4.19, 2.15, 17.22], [2.1, 6.51, 7.4], [8.48, 6.31, 7.1], [4.24, 8.48, 7.44], [2.1, 4.26, 9.15], [2.09, 6.36, 9.39], [4.23, 6.33, 9.27], [8.48, 4.28, 11.2], [2.08, 4.26, 11.28], [2.14, 6.39, 11.46], [0.02, 6.38, 13.06], [0.06, 4.25, 13.27], [2.17, 8.49, 13.36], [2.14, 6.42, 15.15], [0.02, 6.38, 15.09], [4.32, 0.0, 15.37], [2.17, 4.27, 17.08], [2.15, 6.3, 17.19], [4.42, 6.47, 17.21], [6.36, 2.26, 7.4], [4.23, 2.05, 7.1], [8.5, 4.22, 7.44], [6.36, 0.01, 9.15], [6.34, 2.11, 9.39], [8.48, 2.08, 9.27], [4.22, 0.02, 11.2], [6.33, 0.0, 11.28], [6.4, 2.13, 11.46], [4.27, 2.13, 13.08], [4.31, 8.51, 13.27], [6.43, 4.23, 13.35], [6.4, 2.11, 15.17], [4.27, 2.12, 15.16], [0.02, 4.25, 15.39], [6.39, 0.08, 17.23], [6.42, 2.11, 17.22], [0.15, 2.12, 17.2], [6.36, 6.51, 7.4], [4.23, 6.31, 7.1], [8.5, 8.48, 7.44], [6.36, 4.26, 9.15], [6.34, 6.36, 9.39], [8.48, 6.33, 9.27], [4.22, 4.28, 11.2], [6.33, 4.26, 11.28], [6.4, 6.39, 11.46], [4.2, 6.38, 13.1], [4.32, 4.26, 13.29], [6.43, 0.02, 13.35], [6.43, 6.4, 15.33], [4.3, 6.37, 15.19], [0.06, 8.5, 15.4], [6.44, 4.17, 17.14], [6.42, 6.36, 17.43], [8.44, 6.45, 17.2], [7.71, 3.87, 31.3], [1.99, 6.65, 31.3], [7.73, 6.63, 31.29], [1.97, 3.88, 31.29], [4.85, 0.99, 30.87], [3.47, 5.26, 29.68], [6.22, 5.26, 29.69], [0.59, 8.14, 29.69], [0.59, 2.38, 29.69], [2.51, 1.0, 30.44], [7.19, 1.0, 30.46], [4.84, 3.33, 30.43], [4.84, 7.16, 30.49], [4.84, 1.01, 28.33], [2.03, 6.7, 28.34], [7.66, 3.82, 28.34], [2.03, 3.82, 28.34], [7.66, 6.7, 28.35], [0.59, 1.0, 27.6], [4.85, 5.26, 27.59], [3.45, 8.12, 26.91], [6.24, 2.4, 26.9], [3.45, 2.4, 26.9], [6.24, 8.13, 26.91], [0.59, 5.27, 26.78], [7.73, 1.01, 25.4], [1.96, 1.01, 25.4], [4.84, 3.89, 25.4], [4.85, 6.64, 25.4], [6.97, 5.26, 25.4], [2.72, 5.26, 25.4], [0.59, 7.39, 25.4], [0.58, 3.14, 25.4], [0.61, 5.26, 24.01], [6.22, 2.38, 23.89], [3.44, 8.12, 23.88], [6.22, 8.15, 23.92], [3.43, 2.4, 23.89], [4.83, 5.24, 23.23], [0.56, 1.05, 23.2], [7.71, 3.79, 22.56], [2.02, 6.71, 22.49], [7.7, 6.75, 22.58], [2.03, 3.85, 22.47], [4.81, 1.01, 22.2], [3.49, 5.27, 21.06], [6.32, 5.26, 21.24], [0.55, 8.18, 21.16], [0.6, 2.45, 21.05], [2.69, 1.23, 20.73], [6.82, 1.0, 20.45], [4.89, 3.14, 20.93], [5.07, 7.28, 20.95], [4.51, 0.39, 19.3], [2.6, 7.31, 19.72], [7.23, 3.5, 19.6], [1.5, 4.33, 19.63], [8.24, 6.12, 19.85], [0.1, 0.0, 18.71], [4.21, 4.32, 18.71]], "relaxed_positions_A": [[2.1, 2.26, 7.4], [8.48, 2.05, 7.1], [4.24, 4.22, 7.44], [2.1, 0.01, 9.15], [2.09, 2.11, 9.39], [4.23, 2.08, 9.27], [8.48, 0.02, 11.2], [2.08, 0.0, 11.28], [2.14, 2.13, 11.46], [8.5, 2.13, 13.1], [-0.01, -0.01, 13.3], [2.12, 4.26, 13.37], [2.12, 2.11, 15.33], [-0.01, 2.12, 15.19], [4.24, 4.25, 15.42], [2.12, 8.39, 17.16], [2.15, 2.06, 17.45], [4.17, 2.12, 17.31], [2.1, 6.51, 7.4], [8.48, 6.31, 7.1], [4.24, 8.48, 7.44], [2.1, 4.26, 9.15], [2.09, 6.36, 9.39], [4.23, 6.33, 9.27], [8.48, 4.28, 11.2], [2.08, 4.26, 11.28], [2.14, 6.39, 11.46], [0.02, 6.38, 13.08], [-0.01, 4.25, 13.27], [2.11, 8.5, 13.37], [2.11, 6.39, 15.12], [-0.01, 6.37, 15.14], [4.24, 0.0, 15.41], [2.15, 4.27, 17.16], [2.04, 6.3, 17.15], [4.31, 6.37, 17.22], [6.36, 2.26, 7.4], [4.23, 2.05, 7.1], [8.5, 4.22, 7.44], [6.36, 0.01, 9.15], [6.34, 2.11, 9.39], [8.48, 2.08, 9.27], [4.22, 0.02, 11.2], [6.33, 0.0, 11.28], [6.4, 2.13, 11.46], [4.27, 2.12, 13.13], [4.25, 8.51, 13.28], [6.37, 4.24, 13.36], [6.39, 2.13, 15.09], [4.24, 2.14, 15.23], [-0.03, 4.26, 15.39], [6.34, 0.12, 17.22], [6.4, 2.15, 17.09], [0.13, 2.13, 17.23], [6.36, 6.51, 7.4], [4.23, 6.31, 7.1], [8.5, 8.48, 7.44], [6.36, 4.26, 9.15], [6.34, 6.36, 9.39], [8.48, 6.33, 9.27], [4.22, 4.28, 11.2], [6.33, 4.26, 11.28], [6.4, 6.39, 11.46], [4.24, 6.38, 13.11], [4.25, 4.26, 13.3], [6.38, 0.02, 13.36], [6.39, 6.38, 15.32], [4.26, 6.39, 15.19], [0.01, 8.5, 15.41], [6.39, 4.2, 17.15], [6.32, 6.4, 17.43], [8.34, 6.5, 17.25], [8.04, 3.94, 31.41], [2.31, 6.72, 31.41], [8.05, 6.7, 31.41], [2.3, 3.95, 31.4], [5.18, 1.06, 30.98], [3.79, 5.33, 29.79], [6.55, 5.33, 29.8], [0.91, 8.21, 29.8], [0.92, 2.45, 29.8], [2.84, 1.07, 30.55], [7.51, 1.07, 30.58], [5.16, 3.4, 30.54], [5.17, 7.23, 30.61], [5.17, 1.08, 28.44], [2.36, 6.77, 28.45], [7.98, 3.89, 28.45], [2.35, 3.89, 28.45], [7.98, 6.77, 28.46], [0.91, 1.07, 27.71], [5.17, 5.33, 27.7], [3.78, 8.19, 27.02], [6.56, 2.47, 27.01], [3.77, 2.47, 27.01], [6.56, 8.19, 27.02], [0.91, 5.33, 26.9], [8.05, 1.08, 25.51], [2.29, 1.08, 25.51], [5.16, 3.96, 25.51], [5.17, 6.71, 25.51], [7.3, 5.33, 25.52], [3.04, 5.33, 25.51], [0.91, 7.46, 25.52], [0.91, 3.21, 25.51], [0.93, 5.34, 24.12], [6.57, 2.48, 24.03], [3.75, 8.17, 24.0], [6.55, 8.21, 24.04], [3.76, 2.47, 24.03], [5.16, 5.34, 23.33], [0.91, 1.08, 23.32], [8.01, 3.91, 22.63], [2.35, 6.77, 22.53], [8.01, 6.8, 22.63], [2.36, 3.93, 22.58], [5.15, 1.08, 22.43], [3.81, 5.35, 21.11], [6.58, 5.32, 21.25], [0.91, 8.24, 21.18], [0.88, 2.5, 21.17], [3.02, 1.27, 20.94], [7.25, 1.07, 20.97], [5.16, 3.18, 21.03], [5.36, 7.43, 20.91], [5.11, 0.98, 19.59], [3.08, 7.59, 19.55], [7.46, 3.44, 19.59], [1.77, 4.44, 19.84], [8.51, 6.17, 19.93], [0.03, 0.05, 18.81], [4.24, 4.29, 18.79]], "largest_force_eV_per_A": 0.048}, "notes_on_the_results": {"warnings": ["The joined cell has rearranged, moving an atom of Ge in Ir₃Ge₇ by 1.4 Å, and another search could end elsewhere.", "The crystals have begun to react or mix, and the values include that. These atoms have lost at least half of their shortest bonds to their own crystal, and are bonded to the other: 1 Ge of Ir₃Ge₇ (from Ir to Mo).", "Alone, the slab of Ir₃Ge₇ has rearranged, moving an atom of Ge by 3.2 Å. Its bare levels are that slab's, and the work is measured against it.", "The joined cell is the search's own, and wasn't started again from the lower bare film, so it may not be the lowest. A lower one would have a higher work, and could have another line-up and dipole.", "The comparison with measurements had each search's own bare slabs and joined cell, so it doesn't test a work that is found this way."]}, "run_times": ["structure search with the learned potential PET-MAD and D3 (132 atoms): 582 s on 16 vCPUs (AMD EPYC).", "r²SCAN+rVV10 relaxation of a slab in our DFT code, 7 runs (60 to 132 atoms): 65 to 830 s each on 16 vCPUs (AMD EPYC, Intel Xeon).", "r²SCAN+rVV10 single point of a slab in our DFT code, 7 runs (60 to 132 atoms): 22 to 453 s each on 16 vCPUs (AMD EPYC, Intel Xeon).", "r²SCAN+rVV10 relaxation of the film that starts from the table's slab in our DFT code (60 atoms): 106 s on 16 vCPUs (Intel Xeon).", "r²SCAN+rVV10 single point of the film that starts from the table's slab in our DFT code (60 atoms): 94 s on 16 vCPUs (Intel Xeon)."]}